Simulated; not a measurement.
{"material": "amorphous La₂Si₂O₇", "defect": "interstitial Na", "method": "These results are calculated by density functional theory, in the hybrid HSE06 unless a key names another functional. The film is modelled by 6 periodic cells, with no surface, which were chosen from 8 for a low energy, a wide gap and few dangling bonds. First the learned potential PET-MAD-S 1.6 quenched them from the melt at about 70 K/ps, with springs to keep hot anions from pairing. r²SCAN then aged each by keeping whichever of over 100 local disturbances lowered it, and r²SCAN+rVV10 relaxed it to zero stress. Plain r²SCAN then relaxed its atoms once more. Each site is a random hollow of a cell. The film only relaxes about the defect, and isn't melted or annealed with it, so an impurity that was there during growth may be bonded otherwise. The search can move the defect by a bond or more, and to another place at each charge. Our plane-wave PAW DFT code relaxed each charge at fixed volume and spin, first in r²SCAN (500 eV) from distorted starts and from the neighbouring charges' structures, and then in HSE06 (450 eV) from the best of those, at Γ. Spin–orbit coupling and zero-point motion are left out. Charged cells have Kumagai and Oba's correction, and vertical levels that of Gake et al., both in our own code, with the film's dielectric constants from perturbation theory in r²SCAN, at Γ in one to three of its cells.", "known_error": "In our tests, mostly on vacancies, H and main-group guests in oxides and nitrides, a site's thermodynamic level in HSE06 moved by 0.05 eV in VASP at the same structures (root mean square), by 0.2 in a cell four times as large, and by 0.2 with 60% more starts, which moved a mean of six sites by 0.1. Most hardly moved, and a few by 1 eV or more. Those starts moved HSE06's vertical levels by 0.4 eV, and formation energies in both HSE06 and r²SCAN by 0.2, apart from two sites in Si₃N₄. Where we compared them, HSE06's gaps of such cells lay from about 1.5 eV under measured ones (SiO₂ and AlN) to about 1 over (Nb₂O₅), so whether a level near an edge is in a real film's gap isn't settled.", "check_against_measurements": "In HSE06, eleven vertical levels in amorphous oxides were 0.9 eV from measured absorption, photoemission and detrapping energies (root mean square), which misses our bar of 0.6, though an absorption also has the attraction that these leave out. The error in a change was 1.2 eV, against 2.1 for predicting none. HSE06's thermodynamic levels in two silicate glasses failed against redox potentials in melts: under 80% of pairs were in order, and changes were worse than predicting none. A melt compensates each charge and these cells don't, and the errors follow the defect's charge, by about 1 eV for each unit.", "definitions": "A level is the Fermi level at which two relaxed charges are equal in energy, whatever barrier lies between them. A vertical level keeps the atoms of its first charge, and has no attraction between electron and hole. Each method's edges are its own highest filled and lowest empty levels of the same cell with nothing added. They can be tail states, and they and the film's own traps can lie on the miscoordinated atoms that a fast quench leaves. U is the level at which a charge gains an electron less that at which it loses one. It is given only at sites where every carrier is on or beside the defect, and the spin on the Na changes in both steps with no bond between anions made or broken, so its mean needn't be the difference of the mean levels. A carrier counts as spread if under about half of it lies in a sphere of 15 atoms' volume. So small a cell can't hold a shallow, hydrogen-like state. A state with no unpaired electron is spin-restricted. Each method has its own state of each charge, which is the lowest that it found, except that one with a spread carrier has to be 0.7 eV lower to count, and one with a carrier trapped elsewhere 0.5 eV. Charges that weren't tried can be lower, as the film itself can trap further carriers. A bond is any contact within 0.45 Å of the covalent radii's sum that no third atom bridges at over 80°. Formation energies have the Fermi level at the method's own valence edge, and exchange atoms with bcc Na. They leave out what the glass itself gained, where undoing the defect shows a gain. If the Na held all the change, its formal valence would be the charge. An atom's spin or share is that in its Voronoi cell.", "charges_tried": ["+1", "0"], "site": "5 of 6", "place_angstrom": [8.13, 10.85, 5.05], "the_host_cells_atoms_by_number_of_bonds_in_r2scan": {"La": {"7": 4, "8": 13, "9": 3}, "O": {"2": 2, "3": 37, "4": 31}, "Si": {"4": 20}}, "structure_before_relaxing_made_from_the_r2scan_host": {"lattice_angstrom": [[11.786, 0.058, 0.11], [0.051, 11.281, -0.24], [0.107, -0.241, 11.636]], "positions_angstrom": {"La1": [4.78, 4.21, 3.66], "La2": [4.64, 8.33, 8.77], "La3": [4.33, 10.48, 3.99], "La4": [0.31, 7.92, 4.21], "La5": [5.18, 3.74, 9.41], "La6": [7.48, 11.22, 8.01], "La7": [5.59, -0.11, 11.48], "La8": [0.71, 4.44, 2.29], "La9": [8.58, 6.7, 8.09], "La10": [9.68, 0.58, 11.57], "La11": [11.52, 8.8, 8.54], "La12": [2.45, 5.19, 6.98], "La13": [11.77, 4.0, 9.86], "La14": [10.41, 7.96, 0.88], "La15": [6.3, 6.34, 0.72], "La16": [2.99, 0.35, 8.51], "La17": [12.07, 11.17, 2.31], "La18": [8.87, 5.41, 3.88], "La19": [8.49, 3.2, 6.7], "La20": [7.99, 10.57, 2.6], "O21": [4.79, 10.36, 1.65], "O22": [6.49, 4.02, 1.76], "O23": [2.78, 7.4, 10.29], "O24": [6.23, 8.9, 3.96], "O25": [8.56, 5.87, 1.37], "O26": [8.06, 9.65, 6.59], "O27": [0.55, 6.13, 5.84], "O28": [2.44, 9.76, 0.33], "O29": [11.92, 0.78, 7.49], "O30": [6.97, 8.13, 9.32], "O31": [4.5, 5.45, 10.89], "O32": [4.48, 1.74, 5.13], "O33": [2.77, 1.44, 0.52], "O34": [9.53, 3.14, 4.54], "O35": [11.97, 8.89, 2.26], "O36": [10.41, 8.49, 6.34], "O37": [2.8, 3.29, 2.46], "O38": [3.59, 2.59, 7.53], "O39": [2.21, 9.66, 9.34], "O40": [0.2, 4.15, 7.41], "O41": [1.77, 1.69, 9.85], "O42": [11.02, 6.5, 8.27], "O43": [6.56, 6.21, 3.85], "O44": [0.2, 0.73, 0.2], "O45": [4.75, 5.94, 8.18], "O46": [3.5, 8.15, 1.96], "O47": [9.35, 1.18, 7.39], "O48": [9.44, 8.17, 9.94], "O49": [12.16, 8.43, 10.85], "O50": [7.64, 8.42, 0.37], "O51": [4.57, 5.13, 5.78], "O52": [6.71, 3.13, 4.75], "O53": [9.6, 1.11, 2.65], "O54": [2.24, 4.91, 9.64], "O55": [4.41, 5.82, 2.05], "O56": [9.76, 5.34, 6.28], "O57": [11.77, 2.39, 3.24], "O58": [9.77, 10.25, 0.97], "O59": [2.67, 7.62, 7.2], "O60": [8.24, 7.52, 5.2], "O61": [10.84, 5.45, 0.23], "O62": [4.05, 9.81, 6.74], "O63": [7.81, 10.37, 10.43], "O64": [10.66, 1.94, 9.59], "O65": [0.79, 3.28, 0.23], "O66": [5.9, 7.36, 6.23], "O67": [2.18, 6.11, 0.66], "O68": [10.77, 6.39, 3.15], "O69": [6.58, 1.52, 6.77], "O70": [6.47, 0.42, 4.32], "O71": [4.89, 1.89, 2.09], "O72": [7.13, 4.95, 10.31], "O73": [6.96, 5.07, 7.14], "O74": [2.68, 8.84, 4.7], "O75": [7.47, 2.58, 9.24], "O76": [2.68, 0.6, 3.01], "O77": [1.42, 9.88, 6.72], "O78": [2.5, 3.5, 5.28], "O79": [9.9, 3.74, 2.1], "O80": [10.26, 10.76, 8.91], "O81": [7.21, 1.38, 1.05], "O82": [5.1, -0.34, 9.29], "O83": [2.03, 6.26, 3.23], "O84": [5.51, 2.39, 11.3], "O85": [0.24, 10.82, 4.57], "O86": [9.04, 3.42, 11.34], "O87": [2.29, 0.83, 6.03], "O88": [9.29, 4.47, 8.9], "O89": [9.38, 9.58, 4.1], "O90": [4.91, 8.66, 11.22], "Si91": [6.12, 2.6, 1.15], "Si92": [6.63, 7.56, 4.73], "Si93": [2.94, 5.83, 10.77], "Si94": [0.93, 11.26, 5.9], "Si95": [3.02, 6.6, 2.03], "Si96": [10.56, 0.88, 8.4], "Si97": [10.17, 2.49, 3.23], "Si98": [5.58, 5.83, 6.78], "Si99": [6.15, 1.7, 5.23], "Si100": [3.16, 2.26, 5.98], "Si101": [2.76, 8.93, 6.3], "Si102": [3.22, 1.8, 2.07], "Si103": [3.91, 9.25, 0.87], "Si104": [1.92, 8.78, 10.65], "Si105": [1.44, 1.59, 11.42], "Si106": [9.08, 8.95, 5.56], "Si107": [8.24, 3.81, 9.94], "Si108": [8.0, 8.72, 10.49], "Si109": [11.24, 5.53, 6.93], "Si110": [9.53, 4.71, 0.82], "Na111": [8.13, 10.85, 5.05]}}, "gap_in_hse06_ev": 5.53, "gap_in_r2scan_ev": 4.51, "levels": [{"charges": "+1/0", "above_valence_edge_in_hse06_ev": 4.55, "below_conduction_edge_in_hse06_ev": 0.98, "above_valence_edge_in_r2scan_ev": 3.85, "notes_on_hse06": ["Here a carrier lies mainly on the film's atoms beyond the defect's first neighbours at charge 0, in a trap that the film has anyway or that the defect made."]}], "states_in_hse06": [{"charge": "+1", "unpaired_electrons": 0, "lowest_of_the_charges_tried_at_fermi_levels": "below 4.55 eV", "formation_energy_in_r2scan_ev": -4.19, "correction_included_in_hse06_ev": 0.21, "bonds_of_the_added_Na": "O at 2.16, O at 2.22, O at 2.27, O at 2.42, O at 2.66 Å", "unpaired_electrons_tried_in_either_method": [0], "starts": {"HSE06": 1, "r²SCAN": 7}, "largest_force_ev_per_angstrom": 0.04, "relaxed_positions_of_atoms_that_moved_over_0.15_angstrom": {"La4": [0.43, 7.75, 4.12], "La6": [7.51, 10.98, 8.0], "La9": [8.41, 6.69, 8.3], "La11": [11.5, 8.81, 8.39], "La17": [12.23, 11.18, 2.33], "La19": [8.35, 3.22, 6.81], "O26": [8.41, 9.07, 7.06], "O27": [0.42, 6.02, 5.76], "O28": [2.27, 9.67, 0.44], "O29": [11.86, 0.95, 7.5], "O30": [6.85, 8.17, 9.42], "O34": [9.52, 2.97, 4.55], "O35": [11.78, 8.95, 2.33], "O36": [10.7, 8.62, 5.96], "O40": [0.13, 4.25, 7.5], "O42": [10.82, 6.65, 8.12], "O45": [4.63, 6.09, 8.09], "O46": [3.65, 8.02, 1.81], "O48": [9.29, 8.07, 10.14], "O50": [7.37, 8.51, 0.47], "O51": [4.52, 5.3, 5.69], "O55": [4.44, 5.67, 2.02], "O56": [9.62, 5.28, 6.29], "O58": [9.59, 10.14, 0.95], "O59": [2.36, 7.7, 7.14], "O60": [8.4, 7.64, 4.89], "O66": [6.15, 7.3, 6.2], "O68": [10.86, 6.24, 3.09], "O69": [6.68, 1.27, 6.71], "O70": [6.41, 0.46, 4.19], "O73": [6.76, 4.97, 7.3], "O74": [2.6, 8.97, 4.7], "O77": [1.4, 10.05, 6.76], "O85": [0.23, 11.16, 4.61], "O87": [2.34, 0.94, 6.16], "O89": [8.96, 10.13, 4.57], "O90": [4.73, 8.92, 11.1], "Si94": [0.94, 11.44, 5.96], "Si108": [7.87, 8.73, 10.6], "Na111": [9.96, 11.98, 5.05]}}, {"charge": "0", "unpaired_electrons": 1, "carriers": "some trapped elsewhere in the film", "lowest_of_the_charges_tried_at_fermi_levels": "above 4.55 eV", "formation_energy_in_r2scan_ev": -0.33, "bonds_of_the_added_Na": "O at 2.15, O at 2.21, O at 2.28, O at 2.41, O at 2.63 Å", "atoms_with_most_spin": [{"atom": "La16", "spin": 0.26, "from_the_added_atom_angstrom": 6.2, "bonds": "O at 2.29, O at 2.41, O at 2.44, O at 2.53, O at 2.61, O at 2.64, O at 3.00 Å"}, {"atom": "La5", "spin": 0.2, "from_the_added_atom_angstrom": 6.9, "bonds": "O at 2.37, O at 2.38, O at 2.49, O at 2.57, O at 2.62, O at 2.81, O at 2.94 Å"}, {"atom": "La7", "spin": 0.18, "from_the_added_atom_angstrom": 7.1, "bonds": "O at 2.31, O at 2.45, O at 2.51, O at 2.52, O at 2.54, O at 2.67, O at 2.92, O at 2.94 Å"}], "unpaired_electrons_tried_in_either_method": [1], "starts": {"HSE06": 2, "r²SCAN": 15}, "largest_force_ev_per_angstrom": 0.016, "relaxed_positions_of_atoms_that_moved_over_0.15_angstrom": {"La4": [0.42, 7.71, 4.11], "La6": [7.56, 10.91, 8.0], "La7": [5.49, 0.14, 11.31], "La9": [8.41, 6.67, 8.35], "La10": [9.65, 0.48, 11.69], "La11": [11.57, 8.79, 8.36], "La13": [11.81, 3.85, 9.88], "La16": [3.16, 0.49, 8.57], "La17": [12.23, 11.19, 2.4], "La19": [8.33, 3.21, 6.84], "La20": [7.76, 10.43, 2.51], "O22": [6.7, 3.92, 2.08], "O26": [8.4, 9.0, 7.03], "O27": [0.41, 5.97, 5.73], "O28": [2.32, 9.63, 0.48], "O29": [11.87, 1.05, 7.56], "O30": [6.86, 8.15, 9.43], "O34": [9.49, 2.96, 4.53], "O35": [11.77, 8.97, 2.34], "O36": [10.68, 8.59, 5.91], "O38": [3.63, 2.76, 7.57], "O39": [2.32, 9.78, 9.42], "O40": [0.12, 4.24, 7.51], "O42": [10.82, 6.65, 8.09], "O45": [4.58, 6.14, 8.08], "O46": [3.88, 7.92, 1.61], "O48": [9.26, 8.05, 10.21], "O50": [7.28, 8.48, 0.5], "O51": [4.5, 5.31, 5.71], "O52": [6.69, 3.12, 4.98], "O55": [4.42, 5.54, 1.95], "O56": [9.61, 5.24, 6.28], "O58": [9.52, 10.09, 0.97], "O59": [2.24, 7.75, 7.08], "O60": [8.36, 7.59, 4.85], "O64": [10.51, 1.87, 9.73], "O66": [6.12, 7.32, 6.19], "O68": [10.84, 6.22, 3.08], "O69": [6.66, 1.25, 6.76], "O73": [6.76, 5.01, 7.31], "O74": [2.52, 9.04, 4.65], "O77": [1.31, 10.1, 6.73], "O82": [5.3, -0.49, 9.1], "O83": [2.17, 6.31, 3.1], "O84": [5.75, 2.63, 11.47], "O85": [0.14, 11.3, 4.65], "O87": [2.3, 0.99, 6.16], "O89": [8.9, 10.07, 4.52], "O90": [4.75, 9.1, 11.01], "Si91": [6.25, 2.6, 1.31], "Si94": [0.89, 11.52, 6.0], "Si95": [3.14, 6.49, 1.86], "Si101": [2.56, 9.08, 6.26], "Si108": [7.82, 8.74, 10.64], "Si109": [11.09, 5.52, 6.91], "Na111": [9.81, 11.96, 5.0]}}]}